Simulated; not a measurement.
{"formula": "SrAg2PdCl6", "space_group": "P1", "property": "effective masses", "method": {"name": "r²SCAN+rVV10 without spin–orbit coupling or phonons, as the bare bands' conductivity masses, averaged over each edge's carriers at 300 K", "program": "The DFT code and BoltzTraP2 26.3.1"}, "notes": ["A carrier's mass is the harmonic mean over directions.", "The distance to the next band is the least at one k-point, among the states within 0.1 eV of the edge.", "Coordinates of k are in the reciprocal axes of the conventional cell.", "The remaining notes are on the crystal's structure and ground state.", "r²SCAN+rVV10 puts Cu's and Ag's filled d levels too high, so such a compound's gap is typically 1 to 2 eV too narrow, and can close."], "caution": "Some of these results are doubtful; see the notes after them.", "values": {"electron_mass_mₑ": 3.3, "electron_masses_by_direction_mₑ": {"at 11° from [1−10]": 1.8, "at 9° from c": 3.7, "at 32° from [11−1]": 13}, "electron_density_of_states_mass_mₑ": 5.1, "effective_density_of_conduction_states_at_300_K_per_cm3": 2.9e+20, "conduction_bottom_at": "near k = (−0.06, 0.35, 0.55)", "distance_to_the_next_conduction_band_eV": 2.05, "hole_mass_mₑ": 3.6, "hole_masses_by_direction_mₑ": {"at 6° from a": 1.7, "at 12° from the normal to the ac plane": 5.6, "at 15° from the normal to the ab plane": 19}, "hole_density_of_states_mass_mₑ": 6.8, "effective_density_of_valence_states_at_300_K_per_cm3": 4.5e+20, "valence_top_at": "near k = (0.04, 0.27, 0.53)", "distance_to_the_next_valence_band_eV": 0.09}, "structure": {"cell": {"a": 4.67, "b": 6.613, "c": 8.824, "alpha": 67.1, "beta": 77.3, "gamma": 98.27}, "sites": [["Ag", "1a", 0, 0, 0], ["Ag", "1a", 0.3661, 0.4605, -0.0052], ["Sr", "1a", 0.7007, 0.3544, 0.4811], ["Pd", "1a", 0.1994, 0.8515, 0.4735], ["Cl", "1a", -0.0261, 0.0766, 0.2867], ["Cl", "1a", 0.3063, 0.6575, 0.3097], ["Cl", "1a", 0.0969, 0.048, 0.6368], ["Cl", "1a", 0.4224, 0.626, 0.6589], ["Cl", "1a", 0.5876, 0.1662, 0.881], ["Cl", "1a", 0.8503, 0.5656, 0.0725]], "relaxed_in": "r²SCAN+rVV10", "starting_structure": "a calculated one from the Alexandria database"}, "ground_state": {"method": "r²SCAN+rVV10", "program": "dft", "energy_above_hull_meV_per_atom": 59, "magnetic_order": "none"}, "notes_on_the_results": {"notes": ["HSE06 puts the conduction bottom at zone-boundary point k = (0, 0.5, 0.5), so the electrons' masses may differ from these.", "The gap of these bands, 1.43 eV, is well under HSE06's with spin–orbit coupling, 2.44, so their edges may be other states than the real ones, or have other shapes.", "The remaining notes are on the crystal's structure and ground state.", "The crystal's relaxation moved far from the starting structure."], "on_the_method": {"known_error": "We have no test on bands as narrow as its electrons' and holes', whose masses depend strongly on the functional, and whose real carriers often hop as small polarons."}}, "run_times": {"this_property": ["r²SCAN+rVV10 single point with band energies, 5 runs (10 atoms, 45 k-points): from 17 s (bands at 285 k-points) to 34 s (bands at 320 k-points) on 16 vCPUs (Intel Xeon), summing to 2.0 min.", "r²SCAN+rVV10 single point with band energies (10 atoms, 45 k-points, bands at 2 k-points): 23 s on 4 vCPUs (Intel Xeon).", "BoltzTraP2, band interpolation and Boltzmann transport (10 atoms, 4 bands, 651 irreducible k-points): 10 s on 4 vCPUs (Intel Xeon).", "Together these used 34 vCPU-minutes."]}}